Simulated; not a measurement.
{"formula": "Mg6ScS8", "space_group": "Fm-3m", "property": "plasma frequency and Fermi velocity", "method": {"name": "r²SCAN", "program": "The DFT code and BoltzTraP2 26.3.1", "known_error": "In our tests on 28 metals, its plasma frequencies missed the measured ones by 13% in the median and were mostly too high, most of all in the magnets Fe and FeSn, at 1.7 and 2.6 times the measured."}, "notes": ["BoltzTraP2 interpolated the bands from 35 irreducible k-points. The sums over the Fermi surface are at 300 K, without spin–orbit coupling. The plasma frequency is Drude's, unscreened. All electrons are taken to have one mean free path λ, which isn't calculated. Correlations that make electrons heavier are left out."], "values": {"plasma_frequency_eV": 1.92, "rms_fermi_velocity_1e5_m_per_s": 2.4, "resistivity_times_mean_free_path_1e-16_ohm_m2": 34.0}, "structure": {"cell": {"a": 10.395}, "sites": [["Mg", "24d", 0, 0.25, 0.25], ["Sc", "4a", 0, 0, 0], ["S", "8c", 0.25, 0.25, 0.25], ["S", "24e", 0.2464, 0, 0]], "relaxed_in": "r²SCAN", "starting_structure": "a calculated one from the Alexandria database"}, "ground_state": {"method": "r²SCAN", "program": "dft", "energy_above_hull_meV_per_atom": 91, "magnetic_order": "none"}, "notes_on_the_results": {"notes": ["On their own k-mesh, these sums have 0.46 states per eV and atom at the Fermi level.", "The remaining notes are on the crystal's structure and ground state.", "The ground state's Fermi level lies about 0.2 eV below a gap of about 3.1 eV, with 1 hole between them for every 15 atoms."]}, "run_times": {"this_property": ["r²SCAN single point with band energies, 2 runs (15 atoms, 6×6×6 k-mesh): 14 s (bands at 20 k-points) and 16 s (bands at 35 k-points) on 4 vCPUs (Intel Xeon).", "r²SCAN single point with band energies (15 atoms, 6×6×6 k-mesh, bands at 320 k-points): 14 s on 16 vCPUs (AMD EPYC).", "BoltzTraP2, band interpolation and Boltzmann transport, 2 runs (15 atoms, 3 bands): 2 s (20 irreducible k-points) and 3 s (35 irreducible k-points) on 4 vCPUs (Intel Xeon).", "Together these used 6.1 vCPU-minutes."]}}